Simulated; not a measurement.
{"formula": "TiSe2", "space_group": "R-3m", "property": "relaxed structure and formation energy", "method": {"name": "r²SCAN+rVV10", "program": "dft", "known_error": "On layered crystals in our tests, it missed measured formation enthalpies by 0.08 eV per atom and volumes by 1.9% on average. Its competing phases and elements may have used any of our builds. Put on one zero, their energies agreed within 0.13 meV per atom in nine of ten, but about one magnetic run in fifty ended in another state."}, "notes": ["The hull is built from a list of measured and predicted phases of these elements, in the same method. Most of those were relaxed by a learned potential and then loosely by DFT, which in a few left the potential's cell as it was.", "In our tests the cohesive energies of 22 transition metals missed by 0.4 eV per atom on average, and a compound carries its elements' errors in proportion.", "The states at the Fermi level are averaged over about 0.1 eV.", "The formation energy is relative to ω-Ti (lower in r²SCAN+rVV10 than its usual form) and trigonal Se."], "structure": {"cell": {"a": 3.541, "c": 18.834}, "sites": [["Ti", "3a", 0, 0, 0], ["Se", "6c", 0, 0, 0.2524]], "relaxed_in": "r²SCAN+rVV10", "before_relaxation": {"source": "a calculated one from the Alexandria database", "space_group": "C2/m", "cell": {"a": 6.131, "b": 3.54, "c": 7.125, "beta": 104.41}, "sites": [["Ti", "2a", 0, 0, 0], ["Se", "4i", 0.2685, 0, 0.7754]]}}, "values": {"formation_energy_eV_per_atom": -1.294, "energy_above_hull_meV_per_atom": 11, "cohesive_energy_eV_per_atom": 4.73, "band_gap_eV": 0.0, "states_at_fermi_level_per_eV_per_atom": 0.18, "unenhanced_sommerfeld_coefficient_mJ_per_K2_per_mol_of_atoms": 0.43, "density_g_per_cm3": 5.01, "volume_Å3_per_atom": 22.72, "magnetic_order": "none", "dimensions_of_bonding": 2, "is_polar": false, "nearest_neighbours_Å": {"Ti–Se": 2.55}, "neighbours": {"Ti": "6 Se at 2.55 Å [TiSe₆ octahedron]", "Se": "3 Ti at 2.55 Å"}, "shortest_distances_of_other_pairs_Å": {"Ti–Ti": 3.54}, "lowest_mixture_of_other_formulas": [{"formula": "Ti13Se24", "space_group": "P-1", "share_of_atoms": 0.822, "formation_energy_eV_per_atom": -1.328, "structure_is_by_analogy": true}, {"formula": "TiSe3", "space_group": "P2_1/m", "share_of_atoms": 0.178, "formation_energy_eV_per_atom": -0.967, "structure_is_by_analogy": true}], "energy_above_that_mixture_meV_per_atom": -30}, "measured": ["Measured on TiSe2 (1T, normal state (1x1x1), P-3m1): band gap 0.08 eV (300 K, ARPES).", "Measured on TiSe2 (P-3m1): cohesive energy 4.49 eV per atom (heats of formation).", "Measured on TiSe2 (hexagonal, P-3m1): density 5.26 g/cm³.", "Measured on TiSe2 (P-3m1): volume 21.80 Å³/atom (diffraction).", "Measured on TiSe2 (P-3m1): volume 21.60 Å³/atom (diffraction)."], "notes_on_the_results": {"notes": ["DFT reaches this structure both by itself and after a learned potential has taken the relaxation's first steps. No distortion of lower symmetry was looked for, except any that an order of spins or orbitals brings, so the crystal may be unstable against one.", "The crystal's relaxation began in space group C2/m with 3 atoms in the primitive cell, and ended within 0.03 Å of the higher symmetry of space group R-3m.", "Through its 6 Se, Ti shares edges with 6 Ti.", "The strongest bonds, judged by their lengths, form layers, and the shortest contact between those is Se–Se at 3.82 Å.", "The crystal lies 11 meV per atom above another structure of this formula, in space group P-3m1. That structure has a formation energy of −1.305 eV per atom and 22.1 Å³ per atom, and is listed with 9 atoms in its primitive cell. On its own mesh of k-points, that structure's gap is zero in r²SCAN+rVV10.", "No lower state came from starting with parallel spins.", "It has no gap, as the valence and conduction bands overlap, by at least 0.43 eV."]}, "run_times": {"relaxation_and_ground_state": ["The learned potential PET-MAD, first guess at the structure, which DFT may not use (3 atoms): 16 s on 4 vCPUs (AMD EPYC).", "r²SCAN+rVV10 single point, 5 runs (3 atoms): from 7 s (500 k-points, light settings) to 11 s (500 k-points, spin-polarised, light settings) on 4 vCPUs (AMD EPYC), summing to 45 s.", "r²SCAN+rVV10 relaxation, 3 runs (3 atoms): from 7 s (605 k-points, 2 steps) to 21 s (3,249 k-points, 6 steps) on 16 vCPUs (AMD EPYC), summing to 37 s.", "r²SCAN+rVV10 relaxation, 2 runs (3 atoms): 8 s (256 k-points, 5 steps) and 10 s (200 k-points, 6 steps) on 4 vCPUs (AMD EPYC).", "r²SCAN+rVV10 single point with band energies, 2 runs (3 atoms, 720 k-points): 9 s (bands at 894 k-points) and 11 s (bands at 3,088 k-points) on 16 vCPUs (AMD EPYC).", "r²SCAN+rVV10 single point with band energies, 2 runs (3 atoms, 720 k-points): 8 s (bands at 15 k-points) and 12 s (bands at 43 k-points) on 4 vCPUs (AMD EPYC).", "Together these used 22 vCPU-minutes."]}}